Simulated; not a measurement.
{"formula": "Tl2Ba2CaCu2O8", "space_group": "I4/mmm", "property": "relaxed structure and ground state", "method": {"name": "rVV10", "program": "VASP 6.6.1", "in_general": "The crystal is relaxed with density functional theory in VASP, a plane-wave PAW code, using rVV10, a nonlocal van der Waals functional, with spin. DFT starts from a learned potential's guess (PET-MAD or PET-OMat) where that lies near the starting structure, and from the starting structure too where the guess goes far. A few collinear magnetic orders are tried wherever a moment survives, and the relaxation keeps the starting symmetry unless such an order lowers it. All this is at 0 K, for perfectly ordered crystals, without zero-point energy, spin–orbit coupling or a Hubbard U. VASP gives the energies, forces and stresses, and our own optimiser moves the atoms and the cell, with the stress corrected for the finite cutoff."}, "values": {"volume_Å3_per_atom": 15.21, "density_g_per_cm3": 7.12, "formation_energy_eV_per_atom": -1.703, "band_gap_eV": 0.0, "magnetic_order": "none"}, "structure": {"cell": {"a": 3.886, "c": 30.229}, "sites": [["Tl", "4e", 0, 0, 0.2884], ["Ba", "4e", 0, 0, 0.1178], ["Ca", "2a", 0, 0, 0], ["Cu", "4e", 0, 0, 0.4496], ["O", "4e", 0, 0, 0.218], ["O", "4e", 0, 0, 0.3569], ["O", "8g", 0, 0.5, 0.0517]], "relaxed_in": "rVV10", "starting_structure": "a calculated one from the Materials Project", "before_relaxation": {"space_group": "I4/mmm", "cell": {"a": 3.889, "c": 30.404}, "sites": [["Tl", "4e", 0, 0, 0.2877], ["Ba", "4e", 0, 0, 0.1172], ["Ca", "2a", 0, 0, 0], ["Cu", "4e", 0, 0, 0.4494], ["O", "4e", 0, 0, 0.2193], ["O", "4e", 0, 0, 0.3544], ["O", "8g", 0, 0.5, 0.0521]]}}, "notes_on_the_results": {"notes": ["Relaxed Tl₂Ba₂CaCu₂O₈: space group I4/mmm, 15 atoms in the primitive cell, 15.21 Å³ per atom, 7.12 g/cm³", "Neighbours: Tl has 6 O (1 at 2.07, 1 at 2.13 and 4 at 2.75 Å, the nearest two 180° apart). Ba has 9 O (4 at 2.79, 4 at 2.85 and 1 at 3.03 Å). Ca has 8 O at 2.49 Å [CaO₈ cube]. Cu has 5 O (4 at 1.94 and 1 at 2.80 Å) [CuO₄ square]. O1 has 5 Tl (1 at 2.13 and 4 at 2.75 Å) and 1 Ba at 3.03 Å. O2 has 1 Tl at 2.07 Å, 1 Cu at 2.80 Å and 4 Ba at 2.85 Å. O3 has 2 Cu at 1.94 Å (178° apart), 2 Ca at 2.49 Å and 2 Ba at 2.79 Å. The shortest Cu–Cu distance is 3.05 Å, Ca–Cu 3.14 Å, Ba–Cu 3.42 Å, Ba–Ca 3.56 Å, Tl–Tl 3.60 Å, Ba–Ba 3.89 Å, Ca–Ca 3.89 Å and Tl–Ba 3.95 Å.", "Formation energy: −1.703 eV per atom, from hcp Tl (space group P6_3/mmc), bcc Ba (space group Im-3m), fcc Ca (space group Fm-3m), fcc Cu (space group Fm-3m) and O₂ molecules.", "Magnetism: no moments. No lower state came from starting with parallel or opposed spins.", "Band gap (rVV10): none, so it is a metal. The density of states at the Fermi level, averaged over about 0.1 eV, is 0.17 per eV per atom."]}, "run_times": {"this_calculation": ["VASP, rVV10 single point, 12 runs: from 57 s (15 atoms, 100 k-points, light settings) to 12 min (30 atoms, 100 k-points, spin-polarised, light settings) on 32 vCPUs (AMD EPYC), summing to 48 min.", "The learned potential PET-OMat, finite-difference Hessian to precondition DFT's relaxation (15 atoms): 11 s on 4 vCPUs (AMD EPYC).", "VASP, rVV10 relaxation (15 atoms, 81 k-points, 4 steps): 6.0 min on 32 vCPUs (AMD EPYC).", "VASP, rVV10 single point with band energies (15 atoms, 200 k-points, bands at 74 k-points): 2.6 min on 32 vCPUs (Intel Xeon).", "Together these used 30 vCPU-hours."]}}